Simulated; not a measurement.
{"formula": "K3NaTh2Te6", "space_group": "C2/m", "property": "orbital make-up of the electronic states", "method": {"name": "r²SCAN+rVV10, with Löwdin's projections of the states", "program": "our DFT code", "known_error": "In our tests on 61 crystals, our DFT code and VASP agreed within 0.05 eV on a centre and 1 point on a share nine times in ten, but another choice of orbitals often changes a share by 10 to 60% of itself, and typically moves a centre by 0.1 eV, or by 0.3 for an early metal's d and 0.7 for a metal's p."}, "notes": ["Our DFT code projects the states on free atoms' orbitals, made orthogonal by Löwdin's method, and our own script averages over energy, so counts and shares are approximate.", "A shell's centre is the mean energy of the middle 80% of its filled states, over all its element's atoms, and its marks are the means around their 10% and 90% points. Its count includes its share of the bonds, so a formally empty shell has one too.", "Energies are from the valence-band top, and states are counted down to −12 eV, or −17 for K 3p, Th 6d, Te 5s and Te 5p. A shell may have gaps between its marks, so its centre is a mean and needn't be a level. Weight in a distant band can pull a mark far out, and the centre too.", "The shares of the highest filled and the lowest empty state are means over any states that are degenerate with them. Those within 0.3 eV can differ, since a flatter band nearby can outweigh that state.", "In reality the 5f states of Th are much changed by spin–orbit coupling and by correlation, which are left out, so their figures are only a rough guide.", "The rest of the states lies in shells that aren't named, such as most elements' outer s, or in no orbital, as between the atoms. Most metals' empty p shells aren't projected on, so their neighbours' counts and shares take in part of that weight.", "The d shell of Th is wide enough to take in part of the neighbours' states, so its weight in the filled states can be too high.", "The f shell of Th is empty in the free atom, so its count is mixed in from other states, and its weight in the filled states depends much on the projection.", "r²SCAN puts the empty f levels of Th too low, so their share of the lowest empty states can be too high.", "These states are calculated without spin–orbit coupling, which would split Te 5p, Th 5f and Th 6d.", "The remaining notes are on the crystal's structure and ground state.", "The gap in r²SCAN+rVV10 is typically 20 to 30% too narrow, by our tests."], "values": {"filled_shells": {"K 3p": {"electrons_per_atom": 6.0, "centre_eV": -13.6, "lower_mark_eV": -13.8, "upper_mark_eV": -13.3}, "Th 6d": {"electrons_per_atom": 2.4, "centre_eV": null, "lower_mark_eV": null, "upper_mark_eV": -0.9}, "Th 5f": {"electrons_per_atom": 0.6, "centre_eV": -0.99, "lower_mark_eV": -3.2, "upper_mark_eV": -0.3}, "Te 5s": {"electrons_per_atom": 1.7, "centre_eV": -9.85, "lower_mark_eV": -10.4, "upper_mark_eV": -9.1}, "Te 5p": {"electrons_per_atom": 4.8, "centre_eV": -1.42, "lower_mark_eV": -2.7, "upper_mark_eV": -0.4}}, "shares_within_0.3_eV_of_the_valence_band_top_percent": {"Te 5p": 87, "Th 6d": 7, "Th 5f": 5, "the rest": 2}, "shares_within_0.3_eV_of_the_conduction_band_bottom_percent": {"Th 6d": 69, "Th 5f": 9, "Te 5p": 9, "Te 5s": 1, "the rest": 13}, "shares_of_the_highest_filled_state_percent": {"Te 5p": 85, "Th 6d": 10, "Th 5f": 4, "the rest": 1}, "shares_of_the_lowest_empty_state_percent": {"Th 6d": 73, "Te 5p": 7, "Th 5f": 3, "the rest": 16}}, "structure": {"cell": {"a": 20.973, "b": 4.61, "c": 9.677, "beta": 107}, "sites": [["K", "2a", 0, 0, 0], ["K", "4i", 0.3416, 0, 0.6711], ["Na", "2c", 0, 0, 0.5], ["Th", "4i", 0.34, 0, 0.1789], ["Te", "4i", 0.1689, 0, 0.6094], ["Te", "4i", 0.1768, 0, 0.0599], ["Te", "4i", 0.488, 0, 0.2569]], "relaxed_in": "r²SCAN+rVV10", "starting_structure": "a calculated one from the Alexandria database"}, "ground_state": {"method": "r²SCAN+rVV10", "program": "our DFT code", "energy_above_hull_meV_per_atom": 30, "magnetic_order": "none"}, "notes_on_the_results": {"notes": ["Part of Th 6d lies far down, among the s bands, which pull its lower mark down to −8.8 eV, and can pull its centre too, which comes out at −2.54 eV, so neither is given as a value.", "The highest energy at which K 3p holds most of the states is −13.24 eV, and the next band begins 2.50 eV above that."]}, "run_times": {"this_property": ["Our DFT code, r²SCAN+rVV10 single point with density of states (12 atoms, 108 k-points, 1,014-point k-mesh for the density of states): 2.9 min on 16 vCPUs (Intel Xeon)."]}}